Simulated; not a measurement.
{"formula": "Hf2Ta2Al3", "space_group": "P6/mmm", "property": "electric field gradients and quadrupole couplings", "method": {"name": "r²SCAN", "program": "dft", "known_error": "In our tests on 74 crystals, 83 quadrupole couplings of various elements lay typically 10% from the measured ones, and within 25% four times in five, though small ones can be far off."}, "notes": ["The gradients are for atoms at rest. Vzz is the tensor's principal value of largest size. A coupling is the size of eQVzz/h, for the isotope's tabulated quadrupole moment Q (Stone, IAEA, INDC(NDS)-0833, 2021).", "Spin–orbit coupling is left out, which can move the gradients at and beside Hf and Ta. In our tests it moved some heavy elements' by next to nothing, and Bi's in Bi₂Se₃ by over half."], "caution": "Some of these results are doubtful; see the notes after them.", "structure": {"cell": {"a": 5.205, "c": 5.289}, "sites": [["Hf", "2c", "1/3", "2/3", 0], ["Ta", "2e", 0, 0, 0.2377], ["Al", "3g", 0.5, 0, 0.5]], "relaxed_in": "r²SCAN", "starting_structure": "a calculated one, made by putting other elements into a structure from the Materials Project or the Crystallography Open Database and relaxing it with the learned potential PET-OMat"}, "values": {"sites": {"Hf": {"Vzz_1e21_V_per_m2": 11.4, "asymmetry": 0.0, "isotope": "177Hf", "quadrupole_coupling_size_MHz": 926, "highest_NQR_line_MHz": 198}, "Ta": {"Vzz_1e21_V_per_m2": 0.83, "asymmetry": 0.0, "isotope": "181Ta", "quadrupole_coupling_size_MHz": 63.3, "highest_NQR_line_MHz": 13.6}, "Al": {"Vzz_1e21_V_per_m2": -0.82, "asymmetry": 0.97, "isotope": "27Al", "quadrupole_coupling_size_MHz": 2.9, "highest_NQR_line_MHz": 0.772}}}, "ground_state": {"method": "r²SCAN", "program": "dft", "energy_above_hull_meV_per_atom": 0, "magnetic_order": "none"}, "notes_on_the_results": {"notes": ["By Löwdin's projections, Al's p orbital along the axis of Vzz holds 0.94 electrons, and the two across it 0.78 each on average. These counts move charge from anions to cations, so they compare only between sites with like neighbours, and to about 0.03 electron. In our tests an imbalance of under 0.2 electron followed the gradient poorly.", "At Hf and Ta, a coarser mesh of k-points may change the gradient by up to a quarter, or by 0.04 × 10²¹ V/m² where it is small.", "Where the asymmetry is near 1, Vzz's sign and axis say little."]}, "run_times": {"this_property": ["r²SCAN single point with electric field gradients (7 atoms, 16×16×16 k-mesh): 11 s on 16 vCPUs (AMD EPYC).", "r²SCAN single point with electric field gradients (7 atoms, 12×12×12 k-mesh): 17 s on 4 vCPUs (AMD EPYC).", "r²SCAN single point (7 atoms, 10×10×10 k-mesh): 16 s on 4 vCPUs (AMD EPYC).", "Together these used 5.1 vCPU-minutes."]}}